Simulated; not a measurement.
{"series": "Substitutional W at the perfect 60° dislocation (glide set) in diamond-cubic elements", "what_changes": "the host", "about": "These values are gathered from the members' own records, and the series may have further members that aren't given here. A pair of members is compared in the methods that have both. The methods disagree on it if two put it in opposite orders, each by more than any stated margin, and it's otherwise too close to tell if one is within that margin. Signs are counted likewise. A percentage is null where the mean size is within the margin. Agreement between methods doesn't show that they're right.", "quantities": [{"quantity": "the binding energy at the best place found, with the Fermi level at mid-gap unless a note says otherwise, in eV (positive for attraction)", "methods_and_checks": ["Plane-wave PAW DFT, on periodic arrays of dislocations 1 to 4 nm apart. r²SCAN relaxed the structures, and the other methods are single points. This kind of calculation missed its small check against measurements. In Si, r²SCAN binds neutral O 44% and neutral B 90% more strongly than measured, and neutral Au 53% more weakly, though measurements average over sites. A weaker check of sites, mostly against images of nitride alloys, passed with 9 of 10: in eight cases in GaN, AlN and diamond (four from one experiment) r²SCAN puts the solute on the observed side of the core, as its size alone would, and in GaN it picks the dislocation that gathers more Al, but not the one that gathers more Mg. Binding energies in other hosts, and the charge levels, are unchecked."], "members": [{"member": "diamond", "note": "Its charge is −1 at the core and 0 in the perfect crystal.", "r²SCAN": 8.42, "HSE06": 8.27, "dielectric-dependent r²SCAN hybrid": 8.42}, {"member": "Si", "note": "In r²SCAN the clean cell would itself take up charge at that Fermi level, so the neutral line isn't the true reference there.", "r²SCAN": 1.06, "HSE06": 1.11, "dielectric-dependent r²SCAN hybrid": 0.99}], "agreement": {"margin": 0.03, "all methods": {"on_each_member's_sign": {"agree": 2, "disagree": 0}, "on_each_pair's_order": {"agree": 1, "disagree": 0}}, "HSE06 against r²SCAN": {"on_each_member's_sign": {"agree": 2, "disagree": 0}, "on_each_pair's_order": {"agree": 1, "disagree": 0}, "mean_difference": -0.05, "mean_absolute_difference_as_percent_of_the_mean_size": 2.1, "mean_absolute_difference_in_changes_between_members_as_percent_of_their_mean_size": 2.7}, "dielectric-dependent r²SCAN hybrid against r²SCAN": {"on_each_member's_sign": {"agree": 2, "disagree": 0}, "on_each_pair's_order": {"agree": 1, "disagree": 0}, "mean_difference": -0.035, "mean_absolute_difference_as_percent_of_the_mean_size": 0.7, "mean_absolute_difference_in_changes_between_members_as_percent_of_their_mean_size": 1.0}}}]}